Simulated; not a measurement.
{"material": "amorphous Al₈₈Hf₁₂ oxide", "nominal_atomic_percent": {"Al": 34.38, "Hf": 4.69, "O": 60.94}, "how_its_cells_were_made": "The learned potential PET-MAD-S 1.6 cooled 6 melts of about 99 atoms (starting temperature 3000 to 3400 K) at 67 to 75 K/ps, with its pressure corrected to DFT's, to 45% of their starting temperature, and then to 300 K in a few ps. VASP, in r²SCAN+rVV10 without spin, then relaxed each glass's atoms and volume at 0 K. Springs kept the hot anions from pairing. So fast a quench leaves more disorder than a real glass has, and the composition may really crystallise or unmix.", "cell": "Number 6 of 6. One cell's values scatter about the glass's.", "atoms_in_the_cell": {"Al": 34, "Hf": 5, "O": 61}, "structure": {"method": "A learned potential's quench, last relaxed in r²SCAN+rVV10 by our DFT code.", "cubic_cell_side_angstrom": 10.183, "positions_angstrom": {"Al": [[7.82, 8.64, 6.9], [6.57, 5.39, 4.28], [7.22, 1.54, 6.83], [1.08, 9.01, 3.63], [3.61, 3.55, 4.7], [2.14, 0.68, 5.43], [9.19, 1.36, 9.01], [7.15, 3.88, 9.25], [4.14, 1.87, 0.32], [3.51, 9.38, 2.53], [4.14, 6.47, 4.37], [6.29, 8.49, 1.28], [9.02, 5.43, 5.98], [8.58, 0.68, 4.2], [6.48, 8.7, 4.1], [3.6, 6.8, 1.56], [5.2, 4.02, 1.8], [5.83, 4.36, 6.76], [1.11, 2.45, 0.08], [10.17, 4.58, 8.7], [4.03, 4.73, 9.02], [2.6, 5.86, 6.5], [8.82, 7.32, 2.43], [5.67, 6.95, 9.03], [0.14, 9.75, 1.37], [10.18, 2.47, 6.69], [7.17, 1.33, 1.06], [7.9, 4.65, 1.99], [5.85, 9.93, 8.89], [1.05, 6.01, 4.17], [3.67, 8.55, 7.24], [2.13, 6.78, 9.27], [0.74, 5.49, 1.23], [2.69, 1.75, 2.82]], "Hf": [[0.45, 8.16, 6.99], [8.64, 7.18, 9.49], [5.76, 1.75, 3.67], [3.52, 1.81, 7.58], [0.24, 3.25, 3.42]], "O": [[4.46, 2.14, 5.47], [4.04, 6.41, 9.85], [6.5, 3.89, 3.18], [0.01, 0.82, 0.15], [7.8, 2.13, 9.8], [10.03, 4.28, 6.92], [7.38, 8.43, 2.62], [9.19, 8.94, 8.17], [4.89, 1.18, 9.0], [6.66, 9.93, 0.29], [9.05, 3.35, 2.07], [3.05, 7.58, 3.41], [4.54, 8.34, 1.47], [5.0, 4.79, 5.16], [3.57, 0.79, 1.6], [2.18, 8.18, 8.14], [2.69, 5.13, 4.87], [0.11, 2.7, 8.71], [0.96, 9.42, 5.49], [9.27, 8.4, 0.87], [4.84, 8.53, 8.55], [2.07, 2.5, 4.39], [7.15, 1.63, 5.11], [4.07, 2.99, 3.04], [1.36, 2.33, 1.86], [7.33, 4.98, 5.87], [3.82, 7.12, 6.22], [0.15, 7.44, 3.46], [8.46, 5.03, 8.97], [4.12, 3.7, 7.47], [6.74, 7.16, 0.27], [6.71, 3.03, 7.63], [5.73, 5.24, 8.4], [9.21, 5.97, 1.18], [2.57, 0.15, 3.81], [1.33, 4.95, 2.75], [3.43, 10.14, 6.58], [1.7, 9.16, 1.89], [4.49, 5.6, 2.51], [5.67, 2.1, 1.43], [0.33, 6.53, 8.77], [7.1, 7.51, 8.07], [4.15, 3.71, 0.28], [6.68, 4.42, 0.7], [7.56, 1.06, 2.75], [7.81, 9.31, 5.15], [8.91, 1.33, 7.27], [5.24, 9.9, 3.61], [6.75, 10.12, 7.43], [1.16, 6.63, 5.9], [7.85, 5.98, 3.18], [1.93, 6.72, 0.83], [9.87, 10.1, 3.12], [2.52, 5.39, 8.18], [0.96, 4.29, 0.01], [1.63, 1.76, 6.77], [2.61, 1.95, 9.43], [8.95, 7.19, 6.34], [9.87, 4.89, 4.53], [5.82, 7.11, 4.47], [9.72, 1.99, 4.92]]}}, "density": {"method": "The volume that VASP's r²SCAN+rVV10 gave after the learned potential's quench.", "known_error": "It was 4% from the measured density (root mean square) in 45 oxide glasses and dense films.", "g_per_cm3": 4.38}, "thermal_conductivity": {"method": "Calculated by the harmonic theory of Allen and Feldman, in r²SCAN+rVV10 without spin, by our plane-wave PAW DFT code. That relaxed the cell's atoms again at its volume, to 0.003 eV/Å, and found its force constants by perturbation theory, at 500 eV and Γ. They were interpolated to 4×4×4 wavevectors, with the long-ranged forces of the Born charges. A mode's diffusivity sums its couplings to the others by the heat flux, and we gave that sum's delta function a Gaussian's standard deviation of 1.5 meV, which is four spacings of the lower half of the modes. The modes have Bose–Einstein statistics, and the structure is frozen at every temperature. Anharmonicity, the long free paths of sound waves, any electrons' heat and a film's interfaces are left out.", "known_error": "It usually reads low, and it failed its check on films. For about 55 bulk oxide glasses at room temperature, it gave a median 0.8 of the measured value, and 0.65 to 1.1 for eight in ten. About a quarter of those were measured as diffusivities, which we multiplied by our own heat capacities. For 19 oxide and nitride films the median was 0.8 too, but that range was 0.5 to 1.6, and it predicted the changes between one laboratory's films no better than assuming none. In–Zn and In–Ga–Zn oxides read 0.45 to 0.75, and no oxide of Hf or Zr could be checked. Other temperatures are nearly unchecked, and the cold values can be much lower still, as Si₃N₄'s was at 100 K.", "at_300_k_w_per_m_k": 1.3, "along_x_y_and_z_at_300_k_w_per_m_k": [1.23, 1.29, 1.38], "by_temperature_w_per_m_k": {"100 K": 0.457, "150 K": 0.749, "200 K": 0.985, "250 K": 1.16, "300 K": 1.3, "400 K": 1.47, "500 K": 1.57, "600 K": 1.63}}, "dielectric_response": {"method": "Perturbation theory in r²SCAN+rVV10 by our DFT code, on a shifted 2×2×2 mesh, with the ions' part from the harmonic modes at Γ. One soft mode can dominate that part in a cell.", "known_error": "These weren't themselves checked against measurements. In 356 oxide cells both constants were a median 2% above those of a method in VASP, whose static constant erred by about 25% against measured oxides. That one was 1.6 to 1.8 times too high for five of nine films with much La or Zr, and only 0.4 to 0.6 of the four highest measured constants, those of Nb₂O₅, SrTa₂O₆, LaLuO₃ and a bismuth borate.", "electronic_dielectric_constant": 3.11, "static_dielectric_constant": 10.6, "mean_born_charges_e": {"Al": 2.86, "Hf": 4.47, "O": -1.96}}, "run_times": ["r²SCAN+rVV10 relaxation, perturbation theory with a field and Allen–Feldman sums in our DFT code (100 atoms): 408 s on 16 vCPUs (AMD EPYC)."]}